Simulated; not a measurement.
{"formula": "CaYRhGe2", "space_group": "C2/m", "property": "relaxed structure and formation energy", "method": {"name": "r²SCAN", "program": "dft", "known_error": "On alloys and other crystals with few anions or none in our tests, it missed measured formation enthalpies by 0.05 eV per atom and volumes by 1.5% on average."}, "notes": ["The hull is built from a list of measured and predicted phases of these elements, in the same method. Most of those were relaxed by a learned potential and then loosely by DFT, which in a few left the potential's cell as it was.", "In our tests the cohesive energies of 22 transition metals missed by 0.4 eV per atom on average, and a compound carries its elements' errors in proportion.", "The states at the Fermi level are averaged over about 0.1 eV.", "A label such as Ge1 counts that element's sites, in the structure's order.", "Our list of phases has no other structure of this formula, so none was compared."], "values": {"formation_energy_eV_per_atom": -0.926, "energy_above_hull_meV_per_atom": 7, "cohesive_energy_eV_per_atom": 4.81, "band_gap_eV": 0.0, "states_at_fermi_level_per_eV_per_atom": 0.41, "unenhanced_sommerfeld_coefficient_mJ_per_K2_per_mol_of_atoms": 0.97, "density_g_per_cm3": 5.95, "volume_Å3_per_atom": 21.06, "magnetic_order": "none", "dimensions_of_bonding": 3, "is_polar": false, "nearest_neighbours_Å": {"Rh–Ge": 2.47, "Y–Ge": 2.94, "Ca–Ge": 2.97}, "neighbours": {"Ca": "6 Ge at 2.97 to 3.24 Å, 2 Rh at 3.40 Å, 3 Ca (1 at 3.48 and 2 at 3.80 Å) and 4 Y (1 at 3.60, 2 at 3.80 and 1 at 3.91 Å)", "Y": "7 Ge at 2.94 to 3.41 Å, 4 Rh (1 at 2.99, 2 at 3.11 and 1 at 3.24 Å), 1 Y at 3.59 Å and 4 Ca (1 at 3.60, 2 at 3.80 and 1 at 3.91 Å)", "Rh": "4 Ge (2 at 2.47, 1 at 2.50 and 1 at 2.66 Å), 4 Y (1 at 2.99, 2 at 3.11 and 1 at 3.24 Å), 2 Rh at 3.14 Å and 2 Ca at 3.40 Å", "Ge1": "3 Rh (2 at 2.47 and 1 at 2.50 Å), 1 Ge at 2.73 Å, 1 Ca at 2.97 Å and 4 Y (2 at 3.08 and 2 at 3.17 Å) [1 more Y at 3.41 Å]", "Ge2": "1 Rh at 2.66 Å, 1 Ge at 2.69 Å, 2 Y at 2.94 Å and 5 Ca (2 at 3.06, 2 at 3.11 and 1 at 3.24 Å)"}, "lowest_mixture_of_other_formulas": [{"formula": "YRhGe", "space_group": "Pnma", "share_of_atoms": 0.6, "formation_energy_eV_per_atom": -1.051, "structure_is_from": "the Materials Project"}, {"formula": "CaGe", "space_group": "Cmcm", "share_of_atoms": 0.4, "formation_energy_eV_per_atom": -0.757, "structure_is_from": "the Materials Project"}], "energy_above_that_mixture_meV_per_atom": 7}, "structure": {"cell": {"a": 10.778, "b": 4.329, "c": 10.248, "beta": 118.26}, "sites": [["Ca", "4i", 0.1826, 0, 0.1056], ["Y", "4i", 0.0051, 0, 0.3276], ["Rh", "4i", 0.268, 0, 0.6185], ["Ge", "4i", 0.3564, 0, 0.4329], ["Ge", "4i", 0.4929, 0, 0.1276]], "relaxed_in": "r²SCAN", "before_relaxation": {"source": "a calculated one from the Open Quantum Materials Database", "space_group": "C2/m", "cell": {"a": 10.669, "b": 4.346, "c": 10.365, "beta": 117.47}, "sites": [["Ca", "4i", 0.1871, 0, 0.1085], ["Y", "4i", 0.0056, 0, 0.3283], ["Rh", "4i", 0.2702, 0, 0.6445], ["Ge", "4i", 0.3529, 0, 0.4414], ["Ge", "4i", 0.4899, 0, 0.1234]]}}, "notes_on_the_results": {"notes": ["DFT reaches this structure both by itself and after a learned potential has taken the relaxation's first steps. No distortion of lower symmetry was looked for, except any that an order of spins or orbitals brings, so the crystal may be unstable against one.", "The formation energy is relative to fcc Ca, hcp Y (ferromagnetic in r²SCAN, unlike the real metal; the moments lower it by about 40 meV per atom), fcc Rh and diamond Ge.", "No lower state came from starting with parallel or opposed spins."]}, "run_times": {"relaxation_and_ground_state": ["The learned potential PET-MAD, first guess at the structure, which DFT may not use (10 atoms): 21 s on 4 vCPUs (AMD EPYC).", "r²SCAN single point, 4 runs (10 atoms): from 20 s (192 k-points, light settings) to 67 s (60 k-points, spin-polarised) on 4 vCPUs (AMD EPYC), summing to 3.1 min.", "r²SCAN single point, 9 runs: from 22 s (10 atoms, 480 k-points) to 1.8 min (20 atoms, 96 k-points, spin-polarised, light settings) on 16 vCPUs (AMD EPYC), summing to 9.3 min.", "r²SCAN relaxation, 2 runs (10 atoms): 58 s (200 k-points, 5 steps) and 65 s (100 k-points, 10 steps) on 16 vCPUs (AMD EPYC).", "r²SCAN single point with band energies (10 atoms, 240 k-points, bands at 282 k-points): 18 s on 16 vCPUs (AMD EPYC).", "Together these used 3.3 vCPU-hours."]}}